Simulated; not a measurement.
{"material": "Pm-3m HoMg(110) on R-3m PdCoO₂(01-12)", "family": "joints between two conductors", "design": {"substrate": "PdCoO2", "film": "HoMg", "fit": 1}, "method": "One abrupt interface between two stoichiometric slabs in vacuum, at 0 K, with the film strained to the substrate. Indices are on the axes of each space group's standard setting. Each crystal was relaxed beforehand in r²SCAN+rVV10 in VASP. The learned potential PET-MAD ranked its faces and endings, and with D3 chose the arrangement, and but for magnetic metals and some other magnets set the film's thinning and inner displacements and each slab's far face, which DFT holds as they are. r²SCAN+rVV10 in our DFT code (PAW, 480 eV, dipole correction) relaxed up to 6 Å on each side of the interface, and the same atoms of each slab alone, for up to three pairs of endings. The values are those of the pair with the highest work of separation less the cost of its two cuts, which is the potential's less what the bare slabs gain in DFT.", "check_against_measurements": {"summary": "The works were compared with published values for 30 pairs. The 6 pairs of solid elements, whose values rest on estimated surface energies, were 0.27 J/m² off (root mean square), but the 24 of a metal on a carbide, nitride or boride, mostly measured as liquid drops and then raised by 28% (the median by which the solid metals' calculated surface energies exceed their liquids' measured surface tensions), were 1.3 J/m² too high on average, and their differences hardly beat predicting none (1.15 against 1.26 J/m²). The work functions of 41 faces, nearly all of elements, were 0.31 eV off, and 0.11 eV too low on average. Works between other compounds, and the distance, are unchecked. About a fifth of the library was added after this comparison: most of its magnets, ordered alloys and semimetals, every crystal of over 24 atoms, and those with Pr, Nd or a noble gas.", "properties": {"work of separation": {"bar": "missed, with an error in a change of 1.18 J/m², against a bar of 0.45 and 1.44 for predicting no change", "least_change_taken_as_resolved": "1.45 J/m²"}, "contact potential": {"bar": "missed, with an error in a change of 0.41 eV, against a bar of 0.30 and 0.82 for predicting no change", "least_change_taken_as_resolved": "0.45 eV"}}}, "warnings": ["The 4f electrons of Ho are held in the core, as for a trivalent atom, by pslibrary's PAW files with an added f projector that was set by agreement with VASP.", "Nothing tests how far the two crystals would react in time, or whether this interface could be grown. Other faces, endings or oxygen contents can give very different values."], "caution": "Some of these results are doubtful; see the notes after them.", "substrate": {"formula": "PdCoO2", "space_group": "R-3m", "lattice_lengths_A": [2.817, 2.817, 17.74], "face": "(01-12)", "cells_in_the_ending": 1, "outer_planes_before_relaxing": "O, PdCo at 0.5 Å, O at 1.1 Å, O at 2.4 Å", "on_the_relaxed_bare_face": "each element's outermost atom lies at a depth of 0.0 Å for O, 0.5 Å for Co and 0.6 Å for Pd", "bare_work_function_eV": 5.02}, "film": {"formula": "HoMg", "space_group": "Pm-3m", "lattice_lengths_A": [3.764, 3.764, 3.764], "face": "(110)", "cells_in_the_ending": 1, "outer_planes_before_relaxing": "HoMg, HoMg at 2.7 Å", "on_the_relaxed_bare_face": "each element's outermost atom lies at a depth of 0.0 Å for Mg and 0.3 Å for Ho", "note": "The lattice lengths are the unstrained crystal's, and the bare levels the strained film's.", "bare_work_function_eV": 3.78}, "fit": "6 cells of HoMg(110) on 7 of PdCoO₂(01-12), with [1-10] along [6-4-21], in 120.9 Å² and 200 atoms; the film is strained by +2.9% and −2.3% in the plane and −0.9% along its normal", "values": {"work_of_separation_J_per_m2": 3.64, "shortest_distance_across_A": 1.93, "contact_potential_eV": -1.23}, "standard_errors": {}, "definitions": {"work_of_separation_J_per_m2": "The energy to part the interface into two relaxed slabs, with the film still strained.", "shortest_distance_across_A": "The shortest distance between an atom of the substrate and one of the film.", "contact_potential_eV": "The film's work function less the substrate's, on the bare faces that join."}, "search": ["the learned potential PET-MAD, with D3's dispersion, relaxed 32 placings, and has a work of separation of 3.50 J/m² for this one", "PdCoO₂ ends, before relaxing and in one cell of its face, in O, PdCo at 0.5 Å, O at 1.1 Å, O at 2.4 Å", "HoMg ends, before relaxing and in one cell of its face, in HoMg, HoMg at 2.7 Å", "the potential has no spin, and was given Y in place of Ho"], "other_endings": [], "bonding": "shortest distance across 1.93 Å (Mg–O, the film's atom first); contacts within 1.17 times their covalent radii and 0.7 Å of both atoms' shortest: Mg–O 4.1 per nm² at 1.93–2.21 Å, Ho–O 9.1 per nm² at 2.06–2.67 Å, Ho–Co 7.4 per nm² at 2.40–3.00 Å, Mg–Co 4.1 per nm² at 2.62–2.94 Å, Mg–Pd 3.3 per nm² at 2.67–3.09 Å, Ho–Pd 2.5 per nm² at 2.73–2.76 Å", "structure": {"cell_A": [[-8.451, 6.133, 0.0], [-2.817, -12.266, 0.0], [0.0, 0.0, 36.0]], "symbols": "O Co Pd O O Co Pd O O Co Pd O O Co Pd O O Co Pd O O Co Pd O O Co Pd O O Co Pd O O Co Pd O O Co Pd O O Co Pd O O Co Pd O O Co Pd O O Co Pd O O Co Pd O O Co Pd O O Co Pd O O Co Pd O O Co Pd O O Co Pd O O Co Pd O O Co Pd O O Co Pd O O Co Pd O O Co Pd O O Co Pd O O Co Pd O O Co Pd O O Co Pd O O Co Pd O O Co Pd O O Co Pd O O Co Pd O O Co Pd O O Co Pd O Ho Mg Ho Mg Ho Mg Ho Mg Ho Mg Ho Mg Ho Mg Ho Mg Ho Mg Ho Mg Ho Mg Ho Mg Ho Mg Ho Mg Ho Mg Ho Mg Ho Mg Ho Mg Ho Mg Ho Mg Ho Mg Ho Mg Ho Mg Ho Mg Ho Mg Ho Mg Ho Mg Ho Mg Ho Mg Ho Mg", "substrate_atoms": 140, "positions_from_the_learned_potential_A": [[-7.04, -3.76, 6.58], [-8.45, -2.72, 7.12], [-7.04, -5.65, 7.15], [-7.04, -1.5, 7.57], [-8.45, -3.09, 8.92], [-7.04, -1.95, 9.43], [-8.45, -5.02, 9.46], [-8.45, -0.81, 9.97], [-7.04, -2.43, 11.26], [-8.45, -1.29, 11.79], [-7.04, -4.36, 11.79], [-7.04, -0.15, 12.31], [-8.44, -1.78, 13.61], [-7.04, -0.62, 14.13], [-8.45, -3.7, 14.14], [-8.45, -5.62, 14.68], [-7.05, -1.08, 15.99], [-8.38, -6.15, 16.59], [-6.98, -3.04, 16.51], [-6.94, -5.01, 17.05], [-7.04, 2.37, 6.58], [-8.45, 3.41, 7.12], [-7.04, 0.48, 7.15], [-7.04, 4.63, 7.57], [-8.45, 3.05, 8.92], [-7.04, 4.19, 9.43], [-8.45, 1.12, 9.46], [-8.45, 5.32, 9.97], [-7.04, 3.7, 11.26], [-8.45, 4.84, 11.79], [-7.04, 1.77, 11.79], [-9.86, -6.28, 12.34], [-8.46, 4.39, 13.63], [-9.86, -6.74, 14.17], [-8.45, 2.45, 14.11], [-8.45, 0.52, 14.62], [-7.05, 5.03, 16.09], [-8.47, 0.02, 16.51], [-7.09, 3.03, 16.49], [-7.14, 1.15, 17.27], [-4.23, -3.76, 6.58], [-5.63, -2.72, 7.12], [-4.22, -5.65, 7.15], [-4.22, -1.5, 7.57], [-5.63, -3.09, 8.92], [-4.23, -1.95, 9.43], [-5.63, -5.02, 9.46], [-5.63, -0.81, 9.97], [-4.22, -2.43, 11.26], [-5.63, -1.29, 11.79], [-4.23, -4.36, 11.79], [-4.22, -0.15, 12.34], [-5.63, -1.77, 13.62], [-4.24, -0.62, 14.16], [-5.62, -3.71, 14.14], [-5.6, -5.63, 14.68], [-4.3, -1.09, 16.08], [-5.57, -6.17, 16.56], [-4.19, -3.14, 16.54], [-4.13, -5.16, 17.24], [-4.23, 2.37, 6.58], [-5.63, 3.41, 7.12], [-4.22, 0.48, 7.15], [-7.04, -7.63, 7.57], [-5.63, 3.05, 8.92], [-7.04, -8.08, 9.43], [-5.63, 1.12, 9.46], [-8.45, -6.94, 9.97], [-7.04, -8.57, 11.26], [-8.45, -7.43, 11.79], [-4.23, 1.77, 11.79], [-7.04, -6.28, 12.32], [-8.45, -7.89, 13.63], [-7.04, -6.76, 14.15], [-5.64, 2.45, 14.11], [-5.65, 0.54, 14.6], [-7.01, -7.25, 15.98], [-5.73, 0.09, 16.53], [-4.27, 3.06, 16.56], [-4.35, 1.09, 17.36], [-1.41, -3.76, 6.58], [-2.82, -2.72, 7.12], [-1.41, -5.65, 7.15], [-1.41, -1.5, 7.57], [-2.82, -3.09, 8.92], [-1.41, -1.95, 9.43], [-2.82, -5.02, 9.46], [-2.82, -0.81, 9.97], [-1.41, -2.43, 11.26], [-2.82, -1.29, 11.79], [-1.41, -4.36, 11.79], [-1.41, -0.15, 12.33], [-2.82, -1.75, 13.63], [-1.42, -0.6, 14.17], [-2.82, -3.69, 14.09], [-2.82, -5.62, 14.57], [-1.46, -1.05, 16.02], [-2.75, -6.1, 16.43], [-1.44, -3.02, 16.45], [-1.45, -4.98, 16.98], [-4.23, -9.9, 6.58], [-5.63, -8.86, 7.12], [-1.41, 0.48, 7.15], [-4.22, -7.63, 7.57], [-5.63, -9.22, 8.92], [-4.23, -8.08, 9.43], [-2.82, 1.12, 9.46], [-5.63, -6.94, 9.97], [-4.22, -8.57, 11.26], [-5.63, -7.43, 11.79], [-4.23, -10.49, 11.79], [-4.23, -6.29, 12.32], [-5.64, -7.91, 13.62], [-4.22, -6.78, 14.13], [-5.65, -9.83, 14.14], [-2.84, 0.53, 14.7], [-4.16, -7.3, 16.03], [-2.88, -0.0, 16.65], [-4.21, -9.28, 16.52], [-4.21, -11.16, 17.31], [-9.86, -3.76, 6.58], [-2.82, -8.86, 7.12], [-9.86, -5.65, 7.15], [-9.86, -1.5, 7.57], [-2.82, -9.22, 8.92], [-9.86, -1.95, 9.43], [-2.82, -11.15, 9.46], [-2.82, -6.94, 9.97], [-9.86, -2.43, 11.26], [-2.82, -7.43, 11.79], [-9.86, -4.36, 11.79], [-9.86, -0.15, 12.3], [-2.81, -7.91, 13.61], [-9.85, -0.63, 14.11], [-2.8, -9.84, 14.15], [-2.82, -11.73, 14.69], [-9.82, -1.12, 15.94], [-0.03, -0.0, 16.63], [-9.81, -3.05, 16.64], [-9.77, -5.15, 17.47], [-3.37, -7.49, 29.3], [-6.65, -7.49, 29.42], [-5.49, -5.96, 26.78], [-4.54, -9.02, 26.72], [-3.38, -7.48, 24.09], [-6.66, -7.48, 24.09], [-5.56, -5.96, 21.47], [-4.5, -8.95, 21.41], [-3.65, -7.37, 18.45], [-6.82, -7.54, 18.7], [-7.6, -4.42, 29.3], [-2.43, -10.56, 29.42], [-9.71, -2.89, 26.78], [-8.77, -5.96, 26.72], [-7.6, -4.42, 24.09], [-2.44, -10.55, 24.09], [-9.74, -2.9, 21.47], [-8.86, -6.03, 21.49], [-7.9, -4.47, 18.83], [-2.63, -10.43, 18.69], [-2.9, 1.71, 29.3], [-6.18, 1.71, 29.42], [-5.02, 3.24, 26.78], [-4.07, 0.18, 26.72], [-2.91, 1.71, 24.09], [-6.19, 1.71, 24.09], [-5.01, 3.23, 21.45], [-4.14, 0.11, 21.39], [-2.84, 1.7, 18.84], [-5.84, 1.86, 18.63], [-7.13, 4.78, 29.3], [-1.96, -1.36, 29.42], [-0.79, 0.18, 26.78], [-8.3, 3.24, 26.72], [-7.13, 4.78, 24.09], [-1.97, -1.35, 24.09], [-0.83, 0.19, 21.5], [-8.23, 3.33, 21.46], [-7.13, 4.9, 18.55], [-1.94, -1.54, 18.75], [-5.25, -1.36, 29.3], [-8.53, -1.36, 29.42], [-7.36, 0.18, 26.78], [-6.42, -2.89, 26.72], [-5.25, -1.35, 24.09], [-8.54, -1.35, 24.09], [-7.36, 0.15, 21.48], [-6.36, -2.86, 21.34], [-5.19, -1.43, 18.45], [-8.72, -1.52, 18.74], [-1.02, -4.42, 29.3], [-4.3, -4.42, 29.42], [-3.14, -2.89, 26.78], [-2.2, -5.96, 26.72], [-1.03, -4.42, 24.09], [-4.32, -4.42, 24.09], [-3.07, -2.87, 21.51], [-2.25, -5.97, 21.26], [-8.92, 1.68, 18.77], [-4.13, -4.29, 18.99]], "relaxed_positions_A": [[-7.04, -3.76, 6.58], [-8.45, -2.72, 7.12], [-7.04, -5.65, 7.15], [-7.04, -1.5, 7.57], [-8.45, -3.09, 8.92], [-7.04, -1.95, 9.43], [-8.45, -5.02, 9.46], [-8.45, -0.81, 9.97], [-7.04, -2.43, 11.26], [-8.45, -1.29, 11.79], [-7.04, -4.36, 11.79], [-7.04, -0.15, 12.3], [-8.45, -1.79, 13.6], [-7.04, -0.63, 14.12], [-8.45, -3.72, 14.12], [-8.45, -5.62, 14.67], [-7.07, -1.12, 15.96], [-8.36, -6.17, 16.6], [-6.98, -3.04, 16.46], [-6.93, -4.99, 17.01], [-7.04, 2.37, 6.58], [-8.45, 3.41, 7.12], [-7.04, 0.48, 7.15], [-7.04, 4.63, 7.57], [-8.45, 3.05, 8.92], [-7.04, 4.19, 9.43], [-8.45, 1.12, 9.46], [-8.45, 5.32, 9.97], [-7.04, 3.7, 11.26], [-8.45, 4.84, 11.79], [-7.04, 1.77, 11.79], [-9.86, -6.28, 12.33], [-8.46, 4.38, 13.63], [-9.86, -6.75, 14.17], [-8.45, 2.43, 14.07], [-8.45, 0.52, 14.58], [-7.04, 5.01, 16.08], [-8.48, -0.03, 16.51], [-7.12, 3.0, 16.5], [-7.18, 1.13, 17.28], [-4.23, -3.76, 6.58], [-5.63, -2.72, 7.12], [-4.22, -5.65, 7.15], [-4.22, -1.5, 7.57], [-5.63, -3.09, 8.92], [-4.23, -1.95, 9.43], [-5.63, -5.02, 9.46], [-5.63, -0.81, 9.97], [-4.22, -2.43, 11.26], [-5.63, -1.29, 11.79], [-4.23, -4.36, 11.79], [-4.22, -0.15, 12.32], [-5.63, -1.78, 13.61], [-4.24, -0.62, 14.16], [-5.62, -3.73, 14.1], [-5.61, -5.64, 14.66], [-4.3, -1.12, 16.05], [-5.56, -6.17, 16.59], [-4.19, -3.14, 16.49], [-4.13, -5.11, 17.17], [-4.23, 2.37, 6.58], [-5.63, 3.41, 7.12], [-4.22, 0.48, 7.15], [-7.04, -7.63, 7.57], [-5.63, 3.05, 8.92], [-7.04, -8.08, 9.43], [-5.63, 1.12, 9.46], [-8.45, -6.94, 9.97], [-7.04, -8.57, 11.26], [-8.45, -7.43, 11.79], [-4.23, 1.77, 11.79], [-7.04, -6.28, 12.32], [-8.45, -7.9, 13.62], [-7.03, -6.76, 14.16], [-5.64, 2.43, 14.09], [-5.65, 0.53, 14.61], [-7.0, -7.29, 16.0], [-5.76, 0.0, 16.59], [-4.29, 3.01, 16.53], [-4.37, 1.06, 17.36], [-1.41, -3.76, 6.58], [-2.82, -2.72, 7.12], [-1.41, -5.65, 7.15], [-1.41, -1.5, 7.57], [-2.82, -3.09, 8.92], [-1.41, -1.95, 9.43], [-2.82, -5.02, 9.46], [-2.82, -0.81, 9.97], [-1.41, -2.43, 11.26], [-2.82, -1.29, 11.79], [-1.41, -4.36, 11.79], [-1.41, -0.15, 12.32], [-2.82, -1.76, 13.63], [-1.42, -0.6, 14.17], [-2.83, -3.71, 14.07], [-2.82, -5.63, 14.57], [-1.45, -1.07, 16.03], [-2.73, -6.13, 16.48], [-1.45, -3.03, 16.37], [-1.43, -4.96, 16.88], [-4.23, -9.9, 6.58], [-5.63, -8.86, 7.12], [-1.41, 0.48, 7.15], [-4.22, -7.63, 7.57], [-5.63, -9.22, 8.92], [-4.23, -8.08, 9.43], [-2.82, 1.12, 9.46], [-5.63, -6.94, 9.97], [-4.22, -8.57, 11.26], [-5.63, -7.43, 11.79], [-4.23, -10.49, 11.79], [-4.23, -6.29, 12.32], [-5.64, -7.92, 13.62], [-4.22, -6.78, 14.13], [-5.65, -9.85, 14.11], [-2.84, 0.53, 14.68], [-4.17, -7.32, 16.03], [-2.89, -0.03, 16.66], [-4.23, -9.31, 16.5], [-4.23, -11.18, 17.3], [-9.86, -3.76, 6.58], [-2.82, -8.86, 7.12], [-9.86, -5.65, 7.15], [-9.86, -1.5, 7.57], [-2.82, -9.22, 8.92], [-9.86, -1.95, 9.43], [-2.82, -11.15, 9.46], [-2.82, -6.94, 9.97], [-9.86, -2.43, 11.26], [-2.82, -7.43, 11.79], [-9.86, -4.36, 11.79], [-9.86, -0.15, 12.29], [-2.81, -7.93, 13.6], [-9.85, -0.64, 14.1], [-2.81, -9.86, 14.11], [-2.81, -11.74, 14.69], [-9.83, -1.17, 15.92], [-0.03, -0.04, 16.68], [-9.8, -3.1, 16.6], [-9.76, -5.1, 17.42], [-3.35, -7.54, 29.21], [-6.63, -7.54, 29.33], [-5.47, -6.01, 26.69], [-4.52, -9.07, 26.62], [-3.36, -7.54, 24.0], [-6.64, -7.54, 24.0], [-5.55, -6.03, 21.39], [-4.5, -9.02, 21.35], [-3.66, -7.41, 18.38], [-6.81, -7.55, 18.56], [-7.57, -4.48, 29.21], [-2.41, -10.61, 29.33], [-9.69, -2.94, 26.69], [-8.75, -6.01, 26.62], [-7.58, -4.47, 24.0], [-2.42, -10.6, 24.0], [-9.74, -2.95, 21.41], [-8.83, -6.06, 21.44], [-7.93, -4.54, 18.76], [-2.65, -10.47, 18.68], [-2.88, 1.66, 29.21], [-6.16, 1.66, 29.33], [-5.0, 3.19, 26.69], [-4.05, 0.13, 26.62], [-2.89, 1.66, 24.0], [-6.17, 1.66, 24.0], [-5.01, 3.19, 21.41], [-4.08, 0.12, 21.38], [-2.85, 1.68, 18.78], [-5.87, 1.83, 18.63], [-7.11, 4.72, 29.21], [-1.94, -1.41, 29.33], [-0.77, 0.13, 26.69], [-8.28, 3.19, 26.62], [-7.11, 4.73, 24.0], [-1.95, -1.4, 24.0], [-0.76, 0.14, 21.42], [-8.22, 3.25, 21.35], [-7.06, 4.89, 18.48], [-1.77, -1.48, 18.56], [-5.23, -1.41, 29.21], [-8.51, -1.41, 29.33], [-7.34, 0.13, 26.69], [-6.4, -2.94, 26.62], [-5.23, -1.4, 24.0], [-8.52, -1.4, 24.0], [-7.31, 0.12, 21.41], [-6.37, -2.92, 21.24], [-4.95, -1.32, 18.42], [-8.63, -1.57, 18.63], [-1.0, -4.48, 29.21], [-4.28, -4.47, 29.33], [-3.12, -2.94, 26.69], [-2.18, -6.01, 26.62], [-1.01, -4.47, 24.0], [-4.3, -4.47, 24.0], [-3.05, -2.91, 21.41], [-2.24, -6.02, 21.23], [-8.96, 1.59, 18.67], [-4.32, -4.35, 18.93]], "largest_force_eV_per_A": 0.035}, "notes_on_the_results": {"known_limit": "Where our DFT code holds a lanthanide's 4f shell in the core, it uses pslibrary's PAW files with an added f projector. That projector was set by agreement with VASP, so a repeat in VASP isn't wholly independent. "}, "run_times": ["structure search with the learned potential PET-MAD and D3 (200 atoms): 363 s on 16 vCPUs (AMD EPYC).", "r²SCAN+rVV10 relaxation of a slab in our DFT code, 3 runs (60 to 200 atoms): 82 to 1,619 s each on 16 vCPUs (Intel Xeon).", "r²SCAN+rVV10 single point of a slab in our DFT code (200 atoms): 1,112 s on 60 vCPUs (Intel Xeon).", "r²SCAN+rVV10 single point of a slab in our DFT code, 2 runs (60 to 140 atoms): 108 to 768 s each on 16 vCPUs (Intel Xeon)."]}